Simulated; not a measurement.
{"material": "amorphous Ge₄₁As₂₅Se₃₄", "nominal_atomic_percent": {"As": 25.0, "Ge": 41.0, "Se": 34.0}, "how_its_cells_were_made": "A learned potential (a NEP) cooled 6 melts of about 100 atoms (starting temperature 1200 K) at 0.7 K/ps, under 0.3 GPa, and another, PET-MAD, annealed them. VASP, in r²SCAN+rVV10 without spin, then relaxed each glass's atoms and volume at 0 K. The melts were cooled under a load, which was chosen to bring six trial glasses near their measured densities. So fast a quench leaves more disorder than a real glass has, and the composition may really crystallise or unmix.", "cell": "Number 2 of 6. One cell's values scatter about the glass's.", "atoms_in_the_cell": {"As": 26, "Ge": 42, "Se": 35}, "structure": {"method": "A learned potential's quench, last relaxed in r²SCAN+rVV10 by our DFT code.", "cubic_cell_side_angstrom": 13.789, "positions_angstrom": {"As": [[9.45, 6.63, 0.85], [7.01, 12.38, 5.38], [10.46, 1.57, 2.7], [10.54, 5.11, 5.06], [4.08, 5.56, 11.5], [9.41, 13.63, 8.55], [8.31, 9.07, 3.03], [1.69, 2.3, 1.5], [13.72, 7.93, 5.33], [0.89, 1.37, 13.1], [8.66, 11.52, 2.58], [9.58, 3.31, 7.82], [11.6, 4.26, 11.73], [8.0, 3.18, 0.32], [8.64, 8.88, 5.46], [8.88, 0.96, 0.84], [8.5, 6.42, 5.31], [10.46, 0.32, 12.74], [11.84, 3.17, 1.53], [4.61, 11.29, 2.87], [8.69, 1.95, 9.65], [4.73, 4.61, 13.66], [6.48, 7.07, 8.54], [5.23, 0.69, 8.07], [9.38, 12.52, 4.69], [12.07, 3.21, 7.81]], "Ge": [[6.06, 5.18, 10.07], [5.91, 9.11, 9.9], [13.7, 10.93, 13.14], [2.04, 8.2, 3.77], [5.04, 13.53, 10.36], [7.47, 0.24, 7.12], [8.97, 7.03, 12.27], [0.36, 3.49, 11.75], [2.71, 3.69, 10.55], [12.04, 6.66, 3.6], [10.5, 10.39, 5.28], [4.89, 8.26, 13.73], [8.04, 12.11, 9.91], [3.36, 11.71, 11.07], [10.16, 4.38, 0.11], [1.02, 6.32, 6.91], [7.69, 9.09, 11.65], [3.08, 9.48, 5.74], [5.14, 6.63, 6.34], [6.39, 12.67, 1.64], [2.07, 5.86, 2.95], [1.02, 0.53, 3.54], [11.9, 5.19, 9.33], [2.44, 4.62, 0.81], [11.82, 7.66, 0.44], [12.4, 1.2, 0.15], [13.07, 13.58, 6.62], [10.71, 2.09, 11.03], [3.53, 10.17, 0.93], [5.25, 2.12, 13.37], [13.02, 8.89, 10.14], [11.03, 11.41, 1.78], [2.94, 12.72, 6.45], [13.7, 10.13, 6.56], [1.14, 3.91, 5.83], [5.86, 9.27, 3.33], [5.49, 3.16, 8.44], [1.21, 12.13, 9.79], [8.28, 2.29, 5.96], [8.54, 5.77, 7.77], [4.78, 2.26, 3.88], [9.22, 3.34, 3.84]], "Se": [[1.29, 10.03, 8.52], [0.25, 6.42, 9.3], [7.0, 13.3, 11.71], [2.85, 12.12, 13.37], [5.04, 7.32, 2.31], [0.69, 5.4, 13.26], [12.04, 10.06, 3.48], [3.28, 4.63, 4.62], [8.2, 4.96, 11.15], [3.73, 9.36, 10.88], [6.35, 11.06, 8.56], [11.54, 10.65, 7.4], [6.28, 3.62, 6.18], [3.71, 1.53, 11.42], [13.05, 1.53, 4.89], [12.49, 1.52, 9.46], [3.06, 7.58, 7.44], [3.83, 1.24, 1.54], [1.36, 9.55, 1.89], [3.19, 3.86, 8.2], [10.58, 6.92, 8.37], [1.51, 0.15, 8.22], [11.3, 7.43, 11.76], [12.71, 13.15, 1.75], [11.11, 10.09, 13.64], [13.74, 4.84, 3.64], [0.76, 11.95, 5.18], [6.72, 0.37, 3.73], [7.28, 3.91, 2.51], [6.83, 9.9, 13.72], [13.02, 12.3, 11.02], [0.65, 8.83, 12.09], [5.53, 9.12, 5.75], [9.44, 10.42, 10.72], [2.89, 1.15, 5.22]]}}, "density": {"method": "The volume that VASP's r²SCAN+rVV10 gave after the learned potential's quench.", "known_error": "It was about 4% under the measured density in 32 chalcogenide glasses and films.", "g_per_cm3": 4.92}, "thermal_conductivity": {"method": "Calculated by the harmonic theory of Allen and Feldman, in r²SCAN+rVV10 without spin, by our plane-wave PAW DFT code. That relaxed the cell's atoms again at its volume, to 0.003 eV/Å, and found its force constants by perturbation theory, at 300 eV and Γ. They were interpolated to 4×4×4 wavevectors. The long-ranged forces of the Born charges are left out in this cell, where the filled and empty levels at that k-point, which may be a defect's, lie within 0.5 eV, and the levels there are smeared by 0.05 eV. A mode's diffusivity sums its couplings to the others by the heat flux, and we gave that sum's delta function a Gaussian's standard deviation of 0.43 meV, which is four spacings of the lower half of the modes. The modes have Bose–Einstein statistics, and the structure is frozen at every temperature. Anharmonicity, the long free paths of sound waves, any electrons' heat and a film's interfaces are left out.", "known_error": "It usually reads low, and it failed its check on changes. For about 35 chalcogenide glasses and films at room temperature, it gave a median of about 0.75 of the measured value, and 0.6 to 1.15 for eight in ten. Most bulk selenides read about 0.7, as did Ge₂Sb₂Te₅, the best-measured film, while one laboratory's films and two Te-rich glasses mostly read high. It followed the changes among bulk Ge–Ga–Se glasses, but among like tellurides it did worse than assuming none. Other temperatures are unchecked, and many such glasses soften or crystallise below 600 K.", "at_300_k_w_per_m_k": 0.212, "along_x_y_and_z_at_300_k_w_per_m_k": [0.209, 0.209, 0.218], "by_temperature_w_per_m_k": {"100 K": 0.188, "150 K": 0.201, "200 K": 0.207, "250 K": 0.21, "300 K": 0.212, "400 K": 0.214, "500 K": 0.214, "600 K": 0.215}}, "run_times": ["r²SCAN+rVV10 relaxation, perturbation theory and Allen–Feldman sums in our DFT code (103 atoms): 602 s on 16 vCPUs (AMD EPYC)."]}